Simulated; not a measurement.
{"series": "Ions by the loss of OH from the phosphonic acids RPO(OH)2, in the gas", "what_changes": "the group R", "about": "These values are gathered from the members' own records, and the series may have further members that aren't given here. A pair of members is compared in the methods that have both. The methods disagree on it if two put it in opposite orders, each by more than any stated margin, and it's otherwise too close to tell if one is within that margin. Signs are counted likewise. A percentage is null where the mean size is within the margin. Agreement between methods doesn't show that they're right.", "quantities": [{"quantity": "the threshold at 0 K of dissociative attachment, with the electron on what is lost, in eV", "methods_and_checks": ["A threshold is the least energy that an electron has to bring for the parts at rest, with no barrier or resonance calculated, and a negative one means that the step gives out energy. Single points in PySCF, in a triple-zeta basis with diffuse functions (quadruple zeta for CCSD(T)), on ωB97X-D3(BJ) structures, with a shared spin–orbit shift and, unless the value is vertical, zero-point energy. A member may never have been made. Each ion has the lowest form that any start reached. Other isomers weren't searched for, and may lie lower. Thresholds of attachment aren't checked against measurements."], "members": [{"member": "e⁻ + H3PO3 → HOPHO + OH⁻", "ωB97M-V": 3.36, "PBE0-D3(BJ)": 3.3, "r²SCAN-D4": 3.2, "B2GP-PLYP-D3(BJ)": 3.26, "CCSD(T)": 3.33}, {"member": "e⁻ + H3PO4 → PO(OH)2 + OH⁻", "ωB97M-V": 3.48, "PBE0-D3(BJ)": 3.4, "r²SCAN-D4": 3.27, "B2GP-PLYP-D3(BJ)": 3.34, "CCSD(T)": 3.43}, {"member": "e⁻ + MePO3H2 → CH3P(O)OH + OH⁻", "ωB97M-V": 3.42, "PBE0-D3(BJ)": 3.35, "r²SCAN-D4": 3.24, "B2GP-PLYP-D3(BJ)": 3.3, "CCSD(T)": 3.37}, {"member": "e⁻ + EtPO3H2 → CH3CH2P(O)OH + OH⁻", "ωB97M-V": 3.42, "PBE0-D3(BJ)": 3.35, "r²SCAN-D4": 3.24, "B2GP-PLYP-D3(BJ)": 3.29, "CCSD(T)": 3.37}, {"member": "e⁻ + BuPO3H2 → CH3CH2CH2CH2P(O)OH + OH⁻", "ωB97M-V": 3.41, "PBE0-D3(BJ)": 3.34, "r²SCAN-D4": 3.23, "B2GP-PLYP-D3(BJ)": 3.3, "CCSD(T)": 3.37}, {"member": "e⁻ + PhPO3H2 → C6H6O2P (SMILES O=[P](O)c1ccccc1) + OH⁻", "ωB97M-V": 3.37, "PBE0-D3(BJ)": 3.28, "r²SCAN-D4": 3.16, "B2GP-PLYP-D3(BJ)": 3.24, "CCSD(T)": 3.31}], "agreement": {"margin": 0.05, "all methods": {"on_each_member's_sign": {"agree": 6, "disagree": 0}, "on_each_pair's_order": {"agree": 2, "disagree": 0, "too_close_to_tell": 13}}, "PBE0-D3(BJ) against ωB97M-V": {"on_each_member's_sign": {"agree": 6, "disagree": 0}, "on_each_pair's_order": {"agree": 3, "disagree": 0, "too_close_to_tell": 12}, "mean_difference": -0.0733, "mean_absolute_difference_as_percent_of_the_mean_size": 2.2, "mean_absolute_difference_in_changes_between_members_as_percent_of_their_mean_size": 23.7}, "r²SCAN-D4 against ωB97M-V": {"on_each_member's_sign": {"agree": 6, "disagree": 0}, "on_each_pair's_order": {"agree": 2, "disagree": 0, "too_close_to_tell": 13}, "mean_difference": -0.187, "mean_absolute_difference_as_percent_of_the_mean_size": 5.5, "mean_absolute_difference_in_changes_between_members_as_percent_of_their_mean_size": 44.7}, "B2GP-PLYP-D3(BJ) against ωB97M-V": {"on_each_member's_sign": {"agree": 6, "disagree": 0}, "on_each_pair's_order": {"agree": 2, "disagree": 0, "too_close_to_tell": 13}, "mean_difference": -0.122, "mean_absolute_difference_as_percent_of_the_mean_size": 3.6, "mean_absolute_difference_in_changes_between_members_as_percent_of_their_mean_size": 35.5}, "CCSD(T) against ωB97M-V": {"on_each_member's_sign": {"agree": 6, "disagree": 0}, "on_each_pair's_order": {"agree": 5, "disagree": 0, "too_close_to_tell": 10}, "mean_difference": -0.0467, "mean_absolute_difference_as_percent_of_the_mean_size": 1.4, "mean_absolute_difference_in_changes_between_members_as_percent_of_their_mean_size": 23.7}}}, {"quantity": "the threshold at 0 K of dissociative ionisation, in eV", "methods_and_checks": ["A threshold is the least energy that an electron has to bring for the parts at rest, with no barrier or resonance calculated, and a negative one means that the step gives out energy. Single points in PySCF, in a triple-zeta basis with diffuse functions (quadruple zeta for CCSD(T)), on ωB97X-D3(BJ) structures, with a shared spin–orbit shift and, unless the value is vertical, zero-point energy. A member may never have been made. Each ion has the lowest form that any start reached. Other isomers weren't searched for, and may lie lower. The check that follows covers only the members that are marked as within it. On 16 measured thresholds of dissociative ionisation (of halomethanes, three hydrides and three carbonyls), ωB97M-V is off by a mean of 0.25 eV (2.1%), which passes the limit of 3% that was set beforehand, as do its trends."], "members": [{"member": "e⁻ + H3PO3 → HOPHO⁺ + OH + 2 e⁻", "ωB97M-V": 13.28, "PBE0-D3(BJ)": 13.27, "r²SCAN-D4": 13.21, "B2GP-PLYP-D3(BJ)": 13.24, "CCSD(T)": 13.34}, {"member": "e⁻ + H3PO4 → PO(OH)2⁺ + OH + 2 e⁻", "ωB97M-V": 13.19, "PBE0-D3(BJ)": 13.14, "r²SCAN-D4": 13.06, "B2GP-PLYP-D3(BJ)": 13.14, "CCSD(T)": 13.26}, {"member": "e⁻ + MePO3H2 → CH3P(O)OH⁺ + OH + 2 e⁻", "ωB97M-V": 12.58, "PBE0-D3(BJ)": 12.53, "r²SCAN-D4": 12.47, "B2GP-PLYP-D3(BJ)": 12.55, "CCSD(T)": 12.67}, {"member": "e⁻ + EtPO3H2 → CH3CH2P(O)OH⁺ + OH + 2 e⁻", "ωB97M-V": 12.4, "PBE0-D3(BJ)": 12.34, "r²SCAN-D4": 12.28, "B2GP-PLYP-D3(BJ)": 12.36, "CCSD(T)": 12.5}, {"member": "e⁻ + BuPO3H2 → CH3CH2CH2CH2P(O)OH⁺ + OH + 2 e⁻", "ωB97M-V": 12.14, "PBE0-D3(BJ)": 12.0, "r²SCAN-D4": 11.94, "B2GP-PLYP-D3(BJ)": 12.12, "CCSD(T)": 12.27}, {"member": "e⁻ + PhPO3H2 → C6H6O2P⁺ (from the SMILES O=[P](O)c1ccccc1) + OH + 2 e⁻", "ωB97M-V": 11.92, "PBE0-D3(BJ)": 11.81, "r²SCAN-D4": 11.73, "B2GP-PLYP-D3(BJ)": 11.84, "CCSD(T)": 12.02}], "agreement": {"margin": 0.05, "all methods": {"on_each_member's_sign": {"agree": 6, "disagree": 0}, "on_each_pair's_order": {"agree": 15, "disagree": 0}}, "PBE0-D3(BJ) against ωB97M-V": {"on_each_member's_sign": {"agree": 6, "disagree": 0}, "on_each_pair's_order": {"agree": 15, "disagree": 0}, "mean_difference": -0.07, "mean_absolute_difference_as_percent_of_the_mean_size": 0.6, "mean_absolute_difference_in_changes_between_members_as_percent_of_their_mean_size": 8.3}, "r²SCAN-D4 against ωB97M-V": {"on_each_member's_sign": {"agree": 6, "disagree": 0}, "on_each_pair's_order": {"agree": 15, "disagree": 0}, "mean_difference": -0.137, "mean_absolute_difference_as_percent_of_the_mean_size": 1.1, "mean_absolute_difference_in_changes_between_members_as_percent_of_their_mean_size": 8.9}, "B2GP-PLYP-D3(BJ) against ωB97M-V": {"on_each_member's_sign": {"agree": 6, "disagree": 0}, "on_each_pair's_order": {"agree": 15, "disagree": 0}, "mean_difference": -0.0433, "mean_absolute_difference_as_percent_of_the_mean_size": 0.3, "mean_absolute_difference_in_changes_between_members_as_percent_of_their_mean_size": 3.6}, "CCSD(T) against ωB97M-V": {"on_each_member's_sign": {"agree": 6, "disagree": 0}, "on_each_pair's_order": {"agree": 15, "disagree": 0}, "mean_difference": 0.0917, "mean_absolute_difference_as_percent_of_the_mean_size": 0.7, "mean_absolute_difference_in_changes_between_members_as_percent_of_their_mean_size": 4.4}}}, {"quantity": "the threshold at 0 K of dissociative attachment, with the electron on what remains, in eV", "methods_and_checks": ["A threshold is the least energy that an electron has to bring for the parts at rest, with no barrier or resonance calculated, and a negative one means that the step gives out energy. Single points in PySCF, in a triple-zeta basis with diffuse functions (quadruple zeta for CCSD(T)), on ωB97X-D3(BJ) structures, with a shared spin–orbit shift and, unless the value is vertical, zero-point energy. A member may never have been made. Each ion has the lowest form that any start reached. Other isomers weren't searched for, and may lie lower. Thresholds of attachment aren't checked against measurements."], "members": [{"member": "e⁻ + H3PO3 → HOPHO⁻ + OH", "ωB97M-V": 3.11, "PBE0-D3(BJ)": 3.12, "r²SCAN-D4": 3.12, "B2GP-PLYP-D3(BJ)": 3.17, "CCSD(T)": 3.18}, {"member": "e⁻ + H3PO4 → PO(OH)2⁻ + OH", "ωB97M-V": 2.72, "PBE0-D3(BJ)": 2.76, "r²SCAN-D4": 2.77, "B2GP-PLYP-D3(BJ)": 2.76, "CCSD(T)": 2.79}, {"member": "e⁻ + MePO3H2 → CH3P(O)OH⁻ + OH", "ωB97M-V": 3.26, "PBE0-D3(BJ)": 3.28, "r²SCAN-D4": 3.27, "B2GP-PLYP-D3(BJ)": 3.29, "CCSD(T)": 3.29}, {"member": "e⁻ + EtPO3H2 → CH3CH2P(O)OH⁻ + OH", "ωB97M-V": 3.24, "PBE0-D3(BJ)": 3.26, "r²SCAN-D4": 3.25, "B2GP-PLYP-D3(BJ)": 3.28, "CCSD(T)": 3.28}, {"member": "e⁻ + BuPO3H2 → CH3CH2CH2CH2P(O)OH⁻ + OH", "ωB97M-V": 3.21, "PBE0-D3(BJ)": 3.24, "r²SCAN-D4": 3.22, "B2GP-PLYP-D3(BJ)": 3.25, "CCSD(T)": 3.24}, {"member": "e⁻ + PhPO3H2 → C6H6O2P⁻ (from the SMILES O=[P](O)c1ccccc1) + OH", "ωB97M-V": 2.91, "PBE0-D3(BJ)": 2.92, "r²SCAN-D4": 2.9, "B2GP-PLYP-D3(BJ)": 2.94, "CCSD(T)": 2.94}], "agreement": {"margin": 0.05, "all methods": {"on_each_member's_sign": {"agree": 6, "disagree": 0}, "on_each_pair's_order": {"agree": 12, "disagree": 0, "too_close_to_tell": 3}}, "PBE0-D3(BJ) against ωB97M-V": {"on_each_member's_sign": {"agree": 6, "disagree": 0}, "on_each_pair's_order": {"agree": 12, "disagree": 0, "too_close_to_tell": 3}, "mean_difference": 0.0217, "mean_absolute_difference_as_percent_of_the_mean_size": 0.7, "mean_absolute_difference_in_changes_between_members_as_percent_of_their_mean_size": 5.5}, "r²SCAN-D4 against ωB97M-V": {"on_each_member's_sign": {"agree": 6, "disagree": 0}, "on_each_pair's_order": {"agree": 12, "disagree": 0, "too_close_to_tell": 3}, "mean_difference": 0.0133, "mean_absolute_difference_as_percent_of_the_mean_size": 0.5, "mean_absolute_difference_in_changes_between_members_as_percent_of_their_mean_size": 7.9}, "B2GP-PLYP-D3(BJ) against ωB97M-V": {"on_each_member's_sign": {"agree": 6, "disagree": 0}, "on_each_pair's_order": {"agree": 12, "disagree": 0, "too_close_to_tell": 3}, "mean_difference": 0.04, "mean_absolute_difference_as_percent_of_the_mean_size": 1.3, "mean_absolute_difference_in_changes_between_members_as_percent_of_their_mean_size": 4.7}, "CCSD(T) against ωB97M-V": {"on_each_member's_sign": {"agree": 6, "disagree": 0}, "on_each_pair's_order": {"agree": 12, "disagree": 0, "too_close_to_tell": 3}, "mean_difference": 0.045, "mean_absolute_difference_as_percent_of_the_mean_size": 1.5, "mean_absolute_difference_in_changes_between_members_as_percent_of_their_mean_size": 8.7}}}]}